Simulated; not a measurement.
{"material": "Au₂Ga on BeTe(001)", "family": "metallic compounds on III–V and II–VI semiconductors", "design": {"semiconductor": "BeTe", "face": "(001)", "contact": "Au2Ga"}, "name": "Au₂Ga on BeTe(001)", "semiconductor": "BeTe", "semiconductor_face": "(001)", "contact": "Au2Ga", "contact_structure": "relaxed from COD 1510410", "contact_space_group": "Cmc2_1", "spin": "none, so any magnetic order is left out", "terminating_element": null, "segregated_element": null, "method": "Periodic cells of alternating semiconductor and contact, each with two interfaces and its own orientation of the contact, which takes the strain. The learned potential PET-MAD chose each cell's endings and arrangement. Our DFT code then relaxed all but the semiconductor's middle in r²SCAN (PAW, 480 eV). A barrier joins r²SCAN's Fermi level to the bulk's HSE06 band edges through the electrostatic potential in that middle, with spin–orbit coupling in the valence edge. It and the interface energy are means of the cell's two interfaces. The interface energy is against the bulk semiconductor and the strained contact, whose strain energy is the learned potential's, at the chemical potentials given, which are in the middle of any range that is left free, and against the pure element for any added atoms. That with no reservoir has each cell at the potentials that favour it least, of those that the two crystals allow. A relaxation has settled once its forces are under 0.12 eV/Å and the next step promises under 0.03 eV, or once they are under 0.35 eV/Å and two steps have gained under 0.03 eV.", "check_against_measurements": {"summary": "This method failed its comparison with measurements on such contacts. Against 47 published barriers of cleanly laid contacts on III–V crystals, nearly all pure metals and two on an antimony-covered face, it was 0.30 eV off (root mean square), and 0.19 eV too low on average. The difference between two contacts on one crystal was 0.22 eV off, which is worse than the 0.17 eV of predicting none, though the difference between two semiconductors under one metal did beat that. These compounds, the ordered alloys and interface energies are unchecked. So these values are this method's, and aren't known to be a real contact's.", "properties": {}}, "notes": ["every interface is clean and at 0 K; the search lets the outer 3 to 4 Å of each crystal mix, which for a reactive metal can take up most or all of the contact, as that may be only 11 Å thick", "the search is short and can miss the lowest arrangement, and the barriers have no image lowering or band bending", "the k-mesh is shifted to leave out the zone's centre, so states at a band's very edge aren't sampled; a negative barrier means that the Fermi level lies in the band, and its size is rough", "VASP supplied the band edges' small steps from the k-mesh to the true extrema, and the spin–orbit shift", "the comparison with measurements above has no II–VI crystal; in a separate one, electron barriers on ZnS, ZnTe and CdTe were nearly 0.4 eV too low"], "caution": "Some of these results are doubtful; see the notes after them.", "electron_barrier_eV": 1.69, "hole_barrier_eV": 0.72, "hse06_band_gap_eV": 2.41, "interface_energy_J_per_m2": 0.49, "interface_energy_with_no_reservoir_J_per_m2": 0.8, "values_are": "means over the cells", "cells_without_a_result": 0, "barrier_standard_error_eV": 0.11, "barrier_standard_error_is": "from the difference between a cell's two interfaces", "chemical_potentials_against_the_elements_eV": {"Be": -0.47, "Te": -0.47, "Au": -0.1, "Ga": -0.21}, "cells": [{"contact_face": "(001)", "contact_strains_percent": [-0.2, -6.5], "area_angstrom2": 112.1, "formula": "Au72Be56Ga42Te63", "electron_barrier_eV": 1.66, "hole_barrier_eV": 0.75, "interface_energy_J_per_m2": 0.48, "rough_electron_barriers_at_the_semiconductors_upper_and_lower_faces_from_the_field_in_its_middle_eV": [1.47, 1.85], "k_mesh": [4, 2, 1], "largest_force_eV_per_angstrom": 0.053, "relaxation_settled": true, "thickest_mixed_layer_angstrom": 0.0, "contact_atoms": 114, "contact_atoms_over_3.6_angstrom_from_the_semiconductors": 97, "structure_from_the_learned_potential": {"lattice_angstrom": [[4.002, 8.005, 0.0], [-12.007, 4.002, 0.0], [-2.184, 3.307, 43.561]], "species": ["Au", "Au", "Au", "Au", "Ga", "Au", "Au", "Au", "Ga", "Ga", "Au", "Au", "Ga", "Ga", "Ga", "Ga", "Ga", "Ga", "Au", "Au", "Au", "Au", "Au", "Au", "Au", "Te", "Te", "Te", "Te", "Te", "Te", "Te", "Be", "Be", "Be", "Be", "Be", "Be", "Be", "Te", "Te", "Te", "Te", "Te", "Te", "Te", "Be", "Be", "Be", "Be", "Be", "Be", "Be", "Te", "Te", "Te", "Te", "Te", "Te", "Te", "Be", "Be", "Be", "Be", "Be", "Be", "Be", "Te", "Te", "Te", "Te", "Te", "Te", "Te", "Be", "Be", "Be", "Be", "Be", "Be", "Be", "Te", "Te", "Te", "Te", "Te", "Te", "Te", "Be", "Be", "Be", "Be", "Be", "Be", "Be", "Te", "Te", "Te", "Te", "Te", "Te", "Te", "Be", "Be", "Be", "Be", "Be", "Be", "Be", "Te", "Te", "Te", "Te", "Te", "Te", "Te", "Be", "Be", "Be", "Be", "Be", "Be", "Be", "Te", "Te", "Te", "Te", "Te", "Te", "Te", "Be", "Be", "Be", "Be", "Be", "Be", "Be", "Te", "Te", "Te", "Te", "Te", "Te", "Te", "Ga", "Ga", "Ga", "Ga", "Ga", "Ga", "Ga", "Au", "Au", "Au", "Au", "Au", "Au", "Au", "Ga", "Au", "Ga", "Au", "Au", "Au", "Au", "Au", "Au", "Au", "Au", "Ga", "Ga", "Ga", "Ga", "Ga", "Ga", "Ga", "Ga", "Au", "Au", "Au", "Au", "Au", "Au", "Au", "Au", "Au", "Au", "Au", "Au", "Au", "Au", "Au", "Au", "Ga", "Ga", "Ga", "Ga", "Ga", "Ga", "Ga", "Ga", "Au", "Au", "Au", "Au", "Au", "Au", "Au", "Au", "Au", "Au", "Au", "Au", "Au", "Au", "Au", "Au", "Ga", "Ga", "Ga", "Ga", "Ga", "Ga", "Ga", "Ga", "Au", "Au", "Au", "Au", "Au", "Au", "Au", "Au"], "cartesian_positions_angstrom": [[-2.258, 1.839, -16.814], [-5.441, 2.605, -16.783], [-8.499, 3.672, -16.855], [-4.169, 6.49, -15.531], [-6.69, 10.861, -15.778], [-8.788, 9.744, -14.926], [0.268, 5.898, -15.03], [-6.18, 8.403, -15.229], [1.858, 7.873, -15.173], [-7.719, 6.077, -14.75], [-1.778, 8.017, -15.161], [-10.128, 5.169, -14.962], [-3.5, 9.991, -14.857], [-2.163, 5.164, -14.73], [-0.584, 2.126, -14.804], [-5.57, 4.341, -14.817], [-3.915, 2.028, -14.733], [1.709, 3.727, -15.022], [3.706, 8.05, -13.274], [-7.574, 3.967, -13.201], [-3.974, 8.054, -13.232], [-7.878, 7.938, -13.07], [0.173, 8.059, -13.107], [-3.718, 3.936, -13.065], [-0.542, 3.974, -13.082], [-8.032, 10.056, -11.378], [-4.0, 10.009, -11.348], [-3.971, 6.047, -11.35], [-7.958, 5.942, -11.292], [-0.023, 6.011, -11.305], [-0.036, 1.975, -11.313], [-3.996, 1.968, -11.186], [-6.034, 10.04, -9.986], [2.002, 5.982, -9.959], [-10.001, 5.999, -9.957], [-5.953, 6.009, -9.932], [-2.038, 9.987, -9.897], [-2.011, 6.054, -9.919], [-1.984, 1.971, -9.854], [-6.002, 8.03, -8.53], [-10.009, 4.005, -8.517], [-9.998, 7.993, -8.521], [-5.992, 4.008, -8.495], [-1.994, 4.018, -8.495], [-2.012, 8.012, -8.457], [2.008, 7.965, -8.473], [-7.998, 8.006, -7.097], [-8.004, 4.01, -7.086], [0.007, 4.002, -7.085], [-4.022, 8.017, -7.073], [-3.992, 4.004, -7.073], [-7.999, 11.996, -7.071], [0.004, 8.001, -7.061], [0.003, 1.998, -5.666], [0.003, 5.995, -5.656], [-8.002, 6.009, -5.669], [-8.0, 9.996, -5.661], [-3.998, 2.002, -5.656], [-4.009, 6.009, -5.662], [-4.006, 10.014, -5.659], [-6.004, 10.006, -4.245], [-10.006, 6.004, -4.245], [-6.004, 2.001, -4.245], [-6.004, 6.004, -4.245], [2.001, 6.004, -4.245], [-2.001, 2.001, -4.245], [-2.001, 6.004, -4.245], [-10.006, 4.002, -2.83], [-10.006, 8.005, -2.83], [-6.004, 4.002, -2.83], [-6.004, 8.005, -2.83], [2.001, 8.005, -2.83], [-2.001, 4.002, -2.83], [-2.001, 8.005, -2.83], [-4.002, 8.005, -1.415], [-8.005, 4.002, -1.415], [0.0, 8.005, -1.415], [-4.002, 4.002, -1.415], [-8.005, 8.005, -1.415], [4.002, 8.005, -1.415], [0.0, 4.002, -1.415], [-4.002, 10.006, 0.0], [-8.005, 6.004, 0.0], [-4.002, 2.001, 0.0], [-4.002, 6.004, 0.0], [-8.005, 10.006, 0.0], [0.0, 2.001, 0.0], [0.0, 6.004, 0.0], [-2.001, 6.004, 1.415], [-2.001, 10.006, 1.415], [2.001, 6.004, 1.415], [-2.001, 2.001, 1.415], [-6.004, 6.004, 1.415], [-6.004, 10.006, 1.415], [-10.006, 6.004, 1.415], [-2.001, 8.005, 2.83], [-6.004, 4.002, 2.83], [2.001, 8.005, 2.83], [-2.001, 4.002, 2.83], [-6.004, 8.005, 2.83], [-10.006, 4.002, 2.83], [-10.006, 8.005, 2.83], [0.0, 4.002, 4.245], [0.0, 8.005, 4.245], [-8.005, 8.005, 4.245], [4.002, 8.005, 4.245], [-4.002, 4.002, 4.245], [-4.002, 8.005, 4.245], [-8.005, 4.002, 4.245], [-0.002, 6.005, 5.664], [-4.002, 2.001, 5.658], [-8.016, 10.003, 5.661], [0.002, 1.996, 5.659], [-4.001, 6.006, 5.674], [-4.005, 10.002, 5.663], [-7.998, 6.003, 5.664], [-6.017, 10.002, 7.062], [-10.003, 5.994, 7.063], [-2.002, 1.997, 7.064], [-6.0, 1.998, 7.064], [1.991, 6.004, 7.077], [-6.003, 6.008, 7.087], [-1.995, 6.015, 7.084], [-10.026, 3.988, 8.487], [-1.983, 3.994, 8.487], [-6.013, 3.986, 8.49], [1.998, 3.988, 8.488], [1.977, 8.007, 8.508], [-6.001, 8.021, 8.516], [-1.98, 8.024, 8.525], [-0.02, -0.002, 9.899], [-8.028, 3.952, 9.889], [-8.022, 8.0, 9.913], [-3.986, 8.077, 9.918], [-3.996, 3.972, 9.872], [0.016, 3.975, 9.92], [0.005, 8.034, 9.991], [-3.935, 6.014, 11.193], [-8.061, 10.019, 11.292], [-8.092, 5.945, 11.241], [-0.079, 1.979, 11.337], [0.042, 5.958, 11.325], [-3.995, 10.03, 11.403], [-3.924, 2.072, 11.37], [-5.974, 5.881, 12.876], [-6.126, 9.93, 13.177], [-10.137, 5.876, 13.201], [-1.987, 5.911, 13.125], [2.008, 6.026, 13.345], [-5.903, 2.277, 13.242], [-1.93, 2.294, 13.504], [-6.392, 7.758, 14.446], [-9.241, 7.881, 14.427], [-1.507, 8.03, 14.344], [1.334, 8.139, 14.498], [-9.815, 3.883, 14.714], [-5.885, 4.272, 14.777], [0.072, 3.177, 14.961], [-3.956, 8.209, 14.907], [-2.744, 4.334, 14.873], [-8.042, 5.649, 15.29], [-7.791, 9.966, 15.61], [-7.675, 2.422, 16.165], [-0.354, 0.634, 16.027], [-4.268, 2.113, 15.741], [0.033, 5.87, 15.455], [-4.588, 6.273, 16.552], [-7.251, 7.513, 17.168], [1.888, 4.402, 17.142], [-9.219, 5.655, 17.66], [-0.103, 2.71, 17.528], [-3.286, 3.836, 17.415], [-6.376, 4.573, 17.468], [-5.925, 9.868, 17.412], [2.657, 6.865, 17.631], [-0.215, 7.93, 17.154], [-3.108, 8.417, 17.818], [-8.241, 3.396, 18.861], [-11.046, 4.046, 18.584], [-2.352, 1.383, 18.22], [-5.33, 2.301, 18.438], [-8.312, 8.857, 19.468], [0.463, 5.949, 19.006], [-1.977, 6.111, 17.532], [-5.282, 7.878, 19.139], [-7.451, 6.049, 19.706], [1.5, 2.837, 19.636], [-1.502, 3.878, 19.379], [-4.598, 5.003, 19.415], [-6.222, 10.3, 20.776], [2.709, 7.383, 20.312], [-0.2, 8.377, 20.338], [-3.128, 9.178, 20.399], [-8.196, 3.98, 21.357], [-11.265, 4.818, 21.206], [-2.089, 1.827, 20.945], [-5.09, 2.863, 20.988], [-6.978, 7.906, 21.609], [1.961, 4.887, 21.405], [-1.019, 5.873, 21.135], [-3.964, 6.857, 21.275], [-9.113, 6.354, 22.16], [-0.159, 3.248, 21.995], [-3.075, 4.353, 21.847], [-6.016, 5.343, 22.105], [-4.971, 9.001, 22.971], [-8.301, 10.131, 23.656], [1.062, 6.967, 22.674], [-1.904, 7.909, 22.671], [-10.003, 3.81, 23.309], [-0.871, 0.842, 23.372], [-3.747, 1.859, 23.081], [-6.678, 2.719, 23.032], [-7.224, 7.477, 24.241], [1.685, 4.291, 24.043], [-1.099, 5.418, 23.853], [-4.123, 6.45, 23.989], [-9.312, 5.917, 24.713], [-0.499, 3.046, 24.757], [-3.207, 4.056, 24.576], [-6.23, 4.941, 24.689], [-6.285, 9.795, 25.255], [2.823, 7.564, 25.747], [-0.267, 7.982, 24.913], [-3.003, 8.764, 25.001], [-8.014, 3.178, 25.538], [-10.555, 4.194, 26.265], [-2.537, 1.827, 25.786], [-5.294, 2.515, 25.872], [-8.63, 8.952, 26.557], [0.746, 6.005, 26.235], [-2.056, 6.676, 26.399], [-5.002, 7.855, 26.383]]}, "structure_relaxed_in_r2scan": {"lattice_angstrom": [[4.002, 8.005, 0.0], [-12.007, 4.002, 0.0], [-2.142, 3.338, 43.503]], "species": ["Au", "Au", "Au", "Au", "Ga", "Au", "Au", "Au", "Ga", "Ga", "Au", "Au", "Ga", "Ga", "Ga", "Ga", "Ga", "Ga", "Au", "Au", "Au", "Au", "Au", "Au", "Au", "Te", "Te", "Te", "Te", "Te", "Te", "Te", "Be", "Be", "Be", "Be", "Be", "Be", "Be", "Te", "Te", "Te", "Te", "Te", "Te", "Te", "Be", "Be", "Be", "Be", "Be", "Be", "Be", "Te", "Te", "Te", "Te", "Te", "Te", "Te", "Be", "Be", "Be", "Be", "Be", "Be", "Be", "Te", "Te", "Te", "Te", "Te", "Te", "Te", "Be", "Be", "Be", "Be", "Be", "Be", "Be", "Te", "Te", "Te", "Te", "Te", "Te", "Te", "Be", "Be", "Be", "Be", "Be", "Be", "Be", "Te", "Te", "Te", "Te", "Te", "Te", "Te", "Be", "Be", "Be", "Be", "Be", "Be", "Be", "Te", "Te", "Te", "Te", "Te", "Te", "Te", "Be", "Be", "Be", "Be", "Be", "Be", "Be", "Te", "Te", "Te", "Te", "Te", "Te", "Te", "Be", "Be", "Be", "Be", "Be", "Be", "Be", "Te", "Te", "Te", "Te", "Te", "Te", "Te", "Ga", "Ga", "Ga", "Ga", "Ga", "Ga", "Ga", "Au", "Au", "Au", "Au", "Au", "Au", "Au", "Ga", "Au", "Ga", "Au", "Au", "Au", "Au", "Au", "Au", "Au", "Au", "Ga", "Ga", "Ga", "Ga", "Ga", "Ga", "Ga", "Ga", "Au", "Au", "Au", "Au", "Au", "Au", "Au", "Au", "Au", "Au", "Au", "Au", "Au", "Au", "Au", "Au", "Ga", "Ga", "Ga", "Ga", "Ga", "Ga", "Ga", "Ga", "Au", "Au", "Au", "Au", "Au", "Au", "Au", "Au", "Au", "Au", "Au", "Au", "Au", "Au", "Au", "Au", "Ga", "Ga", "Ga", "Ga", "Ga", "Ga", "Ga", "Ga", "Au", "Au", "Au", "Au", "Au", "Au", "Au", "Au"], "cartesian_positions_angstrom": [[-2.234, 1.795, -16.8], [-5.542, 2.602, -16.737], [-8.552, 3.66, -16.879], [-4.167, 6.518, -15.545], [-6.726, 10.886, -15.784], [-8.804, 9.719, -14.888], [0.256, 5.895, -15.038], [-6.196, 8.431, -15.212], [1.852, 7.874, -15.116], [-7.66, 6.11, -14.708], [-1.783, 7.984, -15.129], [-10.06, 5.14, -14.887], [-3.522, 10.021, -14.904], [-2.184, 5.129, -14.736], [-0.53, 2.1, -14.818], [-5.557, 4.333, -14.753], [-3.92, 2.024, -14.745], [1.714, 3.692, -14.936], [3.719, 8.052, -13.267], [-7.591, 3.971, -13.197], [-3.968, 8.093, -13.247], [-7.832, 7.949, -13.02], [0.155, 8.052, -13.094], [-3.662, 3.915, -13.059], [-0.51, 3.972, -13.099], [-8.028, 10.067, -11.347], [-4.01, 10.01, -11.331], [-3.966, 6.054, -11.362], [-7.974, 5.945, -11.267], [-0.008, 5.999, -11.286], [-0.048, 1.988, -11.304], [-4.022, 1.964, -11.174], [-6.032, 10.033, -9.96], [2.005, 5.981, -9.936], [-10.014, 6.015, -9.934], [-5.945, 6.005, -9.933], [-2.051, 9.984, -9.882], [-2.012, 6.054, -9.924], [-2.005, 1.979, -9.855], [-6.0, 8.02, -8.521], [-10.017, 4.01, -8.51], [-10.001, 7.998, -8.502], [-6.0, 4.01, -8.494], [-2.004, 4.021, -8.499], [-2.018, 8.006, -8.454], [2.003, 7.976, -8.474], [-7.996, 8.002, -7.093], [-8.008, 4.013, -7.088], [-0.001, 4.003, -7.087], [-4.021, 8.012, -7.072], [-3.999, 4.004, -7.078], [-8.006, 11.999, -7.073], [-0.001, 8.004, -7.066], [0.0, 2.0, -5.663], [0.0, 5.999, -5.656], [-8.004, 6.007, -5.664], [-8.0, 9.998, -5.66], [-4.0, 2.005, -5.657], [-4.008, 6.006, -5.657], [-4.006, 10.016, -5.662], [-6.004, 10.006, -4.245], [-10.006, 6.004, -4.245], [-6.004, 2.001, -4.245], [-6.004, 6.004, -4.245], [2.001, 6.004, -4.245], [-2.001, 2.001, -4.245], [-2.001, 6.004, -4.245], [-10.006, 4.002, -2.83], [-10.006, 8.005, -2.83], [-6.004, 4.002, -2.83], [-6.004, 8.005, -2.83], [2.001, 8.005, -2.83], [-2.001, 4.002, -2.83], [-2.001, 8.005, -2.83], [-4.002, 8.005, -1.415], [-8.005, 4.002, -1.415], [0.0, 8.005, -1.415], [-4.002, 4.002, -1.415], [-8.005, 8.005, -1.415], [4.002, 8.005, -1.415], [0.0, 4.002, -1.415], [-4.002, 10.006, 0.0], [-8.005, 6.004, 0.0], [-4.002, 2.001, 0.0], [-4.002, 6.004, 0.0], [-8.005, 10.006, 0.0], [0.0, 2.001, 0.0], [0.0, 6.004, 0.0], [-2.001, 6.004, 1.415], [-2.001, 10.006, 1.415], [2.001, 6.004, 1.415], [-2.001, 2.001, 1.415], [-6.004, 6.004, 1.415], [-6.004, 10.006, 1.415], [-10.006, 6.004, 1.415], [-2.001, 8.005, 2.83], [-6.004, 4.002, 2.83], [2.001, 8.005, 2.83], [-2.001, 4.002, 2.83], [-6.004, 8.005, 2.83], [-10.006, 4.002, 2.83], [-10.006, 8.005, 2.83], [0.0, 4.002, 4.245], [0.0, 8.005, 4.245], [-8.005, 8.005, 4.245], [4.002, 8.005, 4.245], [-4.002, 4.002, 4.245], [-4.002, 8.005, 4.245], [-8.005, 4.002, 4.245], [-0.002, 6.008, 5.665], [-4.0, 2.0, 5.658], [-8.016, 10.005, 5.663], [-0.001, 1.998, 5.662], [-3.998, 6.008, 5.675], [-4.003, 10.003, 5.664], [-8.001, 6.006, 5.668], [-6.016, 10.004, 7.064], [-10.006, 6.0, 7.071], [-2.003, 1.998, 7.074], [-5.996, 1.996, 7.069], [1.991, 6.01, 7.081], [-6.0, 6.009, 7.086], [-1.992, 6.015, 7.091], [-10.026, 3.992, 8.476], [-1.982, 3.998, 8.485], [-6.003, 3.989, 8.476], [1.995, 4.002, 8.486], [1.978, 8.01, 8.507], [-6.003, 8.024, 8.507], [-1.98, 8.024, 8.522], [-0.017, 0.001, 9.899], [-8.018, 3.965, 9.863], [-8.019, 8.019, 9.904], [-3.99, 8.064, 9.915], [-3.994, 3.974, 9.872], [0.015, 3.983, 9.924], [0.003, 8.034, 9.99], [-3.966, 6.01, 11.23], [-8.061, 10.031, 11.308], [-8.089, 5.954, 11.224], [-0.059, 1.984, 11.355], [0.02, 5.966, 11.35], [-3.965, 10.045, 11.384], [-3.885, 2.074, 11.374], [-6.018, 5.87, 12.89], [-6.078, 9.948, 13.124], [-10.098, 5.875, 13.182], [-2.008, 5.916, 13.141], [1.987, 6.02, 13.343], [-5.868, 2.286, 13.202], [-1.859, 2.283, 13.537], [-6.367, 7.818, 14.425], [-9.206, 7.881, 14.383], [-1.504, 8.052, 14.307], [1.344, 8.14, 14.482], [-9.871, 3.868, 14.72], [-5.949, 4.246, 14.783], [0.159, 3.152, 15.048], [-3.931, 8.23, 14.936], [-2.74, 4.301, 14.854], [-8.071, 5.642, 15.292], [-7.81, 9.955, 15.696], [-7.71, 2.428, 16.219], [-0.387, 0.63, 16.066], [-4.259, 2.117, 15.738], [0.027, 5.868, 15.443], [-4.604, 6.283, 16.516], [-7.277, 7.477, 17.12], [1.874, 4.434, 17.176], [-9.224, 5.652, 17.679], [-0.138, 2.701, 17.555], [-3.303, 3.835, 17.411], [-6.357, 4.533, 17.464], [-5.951, 9.845, 17.51], [2.608, 6.885, 17.687], [-0.246, 7.919, 17.112], [-3.093, 8.39, 17.775], [-8.264, 3.406, 18.873], [-11.081, 4.062, 18.595], [-2.386, 1.359, 18.269], [-5.3, 2.263, 18.431], [-8.289, 8.818, 19.449], [0.413, 6.001, 19.004], [-2.002, 6.077, 17.485], [-5.248, 7.813, 19.128], [-7.416, 6.033, 19.666], [1.49, 2.887, 19.604], [-1.528, 3.887, 19.385], [-4.601, 4.965, 19.421], [-6.214, 10.273, 20.744], [2.734, 7.32, 20.366], [-0.2, 8.384, 20.411], [-3.113, 9.174, 20.355], [-8.18, 3.975, 21.354], [-11.256, 4.836, 21.175], [-2.09, 1.81, 20.985], [-5.1, 2.869, 21.003], [-6.976, 7.91, 21.593], [1.973, 4.886, 21.386], [-1.01, 5.848, 21.163], [-3.964, 6.826, 21.244], [-9.126, 6.36, 22.098], [-0.17, 3.289, 21.968], [-3.068, 4.346, 21.847], [-6.046, 5.38, 22.139], [-4.94, 8.972, 22.939], [-8.299, 10.14, 23.569], [1.024, 6.956, 22.697], [-1.957, 7.895, 22.646], [-9.976, 3.777, 23.263], [-0.89, 0.859, 23.308], [-3.788, 1.844, 23.118], [-6.67, 2.737, 23.057], [-7.243, 7.488, 24.213], [1.662, 4.315, 23.997], [-1.109, 5.441, 23.921], [-4.078, 6.438, 23.999], [-9.316, 5.925, 24.656], [-0.52, 3.03, 24.735], [-3.2, 4.01, 24.565], [-6.189, 4.998, 24.739], [-6.255, 9.806, 25.177], [2.862, 7.538, 25.677], [-0.314, 7.979, 24.934], [-3.06, 8.798, 24.996], [-8.003, 3.224, 25.522], [-10.592, 4.194, 26.177], [-2.532, 1.762, 25.782], [-5.278, 2.5, 25.866], [-8.57, 8.924, 26.543], [0.813, 6.02, 26.245], [-2.065, 6.787, 26.437], [-5.095, 7.813, 26.367]]}}, {"contact_face": "(001)", "contact_strains_percent": [-0.2, -6.5], "area_angstrom2": 112.1, "formula": "Au56Be56Ga32Te63", "electron_barrier_eV": 1.72, "hole_barrier_eV": 0.69, "interface_energy_J_per_m2": 0.5, "rough_electron_barriers_at_the_semiconductors_upper_and_lower_faces_from_the_field_in_its_middle_eV": [1.83, 1.61], "k_mesh": [4, 2, 1], "largest_force_eV_per_angstrom": 0.048, "relaxation_settled": true, "thickest_mixed_layer_angstrom": 0.0, "contact_atoms": 88, "contact_atoms_over_3.6_angstrom_from_the_semiconductors": 72, "structure_from_the_learned_potential": {"lattice_angstrom": [[-8.005, 4.002, 0.0], [-4.002, -12.007, 0.0], [-4.445, -3.066, 39.524]], "species": ["Au", "Au", "Au", "Au", "Au", "Au", "Au", "Au", "Ga", "Au", "Au", "Au", "Ga", "Au", "Au", "Au", "Ga", "Au", "Ga", "Ga", "Ga", "Ga", "Au", "Ga", "Au", "Te", "Te", "Te", "Te", "Te", "Te", "Te", "Be", "Be", "Be", "Be", "Be", "Be", "Be", "Te", "Te", "Te", "Te", "Te", "Te", "Te", "Be", "Be", "Be", "Be", "Be", "Be", "Be", "Te", "Te", "Te", "Te", "Te", "Te", "Te", "Be", "Be", "Be", "Be", "Be", "Be", "Be", "Te", "Te", "Te", "Te", "Te", "Te", "Te", "Be", "Be", "Be", "Be", "Be", "Be", "Be", "Te", "Te", "Te", "Te", "Te", "Te", "Te", "Be", "Be", "Be", "Be", "Be", "Be", "Be", "Te", "Te", "Te", "Te", "Te", "Te", "Te", "Be", "Be", "Be", "Be", "Be", "Be", "Be", "Te", "Te", "Te", "Te", "Te", "Te", "Te", "Be", "Be", "Be", "Be", "Be", "Be", "Be", "Te", "Te", "Te", "Te", "Te", "Te", "Te", "Be", "Be", "Be", "Be", "Be", "Be", "Be", "Te", "Te", "Te", "Te", "Te", "Te", "Te", "Au", "Au", "Au", "Au", "Au", "Au", "Au", "Ga", "Ga", "Ga", "Ga", "Ga", "Ga", "Ga", "Ga", "Au", "Au", "Au", "Au", "Au", "Au", "Au", "Au", "Au", "Au", "Au", "Au", "Au", "Au", "Au", "Au", "Ga", "Ga", "Ga", "Ga", "Ga", "Ga", "Ga", "Ga", "Au", "Au", "Au", "Au", "Au", "Au", "Au", "Au", "Au", "Au", "Au", "Au", "Au", "Au", "Au", "Au", "Ga", "Ga", "Ga", "Ga", "Ga", "Ga", "Ga", "Ga"], "cartesian_positions_angstrom": [[-3.481, -7.188, -16.929], [-2.019, -4.638, -17.019], [-4.375, -10.42, -16.609], [-4.171, -0.959, -15.748], [-8.113, -9.933, -15.581], [-8.067, 2.465, -15.41], [-7.598, -6.994, -15.664], [-7.706, -1.742, -15.432], [-7.637, -4.438, -15.283], [-5.399, -3.298, -14.826], [-10.346, -5.198, -15.1], [-4.982, -6.05, -14.619], [-2.307, -2.69, -15.123], [-5.64, -8.774, -14.462], [-9.92, -8.037, -14.484], [-1.956, 0.398, -14.507], [-2.227, -6.039, -14.755], [-6.227, 0.51, -14.429], [-7.752, -7.973, -13.163], [-3.69, -8.113, -13.006], [-4.054, 0.054, -13.135], [-3.976, -12.002, -13.044], [-9.034, -3.78, -13.162], [-8.376, 0.013, -13.137], [-3.066, -4.12, -13.203], [-7.998, -5.901, -11.445], [-3.983, -2.06, -11.438], [-3.962, -5.986, -11.295], [-8.0, -9.968, -11.285], [-8.062, -1.997, -11.317], [-8.035, 2.004, -11.252], [-3.957, -10.061, -11.17], [-6.033, -5.953, -9.982], [-5.983, -2.041, -10.008], [-9.894, -6.056, -9.894], [-6.011, 2.004, -9.893], [-2.063, -1.959, -9.912], [-6.015, -10.003, -9.862], [-9.995, -1.995, -9.856], [-6.001, -7.966, -8.524], [-5.998, -0.033, -8.546], [-5.998, -3.991, -8.524], [-9.978, -4.025, -8.492], [-2.019, -3.975, -8.492], [-9.978, -8.026, -8.468], [-2.021, 0.007, -8.474], [-3.993, -8.003, -7.088], [-8.003, 0.001, -7.095], [-4.009, -3.997, -7.074], [-7.991, -3.998, -7.073], [-4.002, -12.005, -7.065], [-7.978, -8.006, -7.057], [-4.025, -0.003, -7.068], [-4.01, -2.001, -5.658], [-4.001, 1.997, -5.658], [-7.997, -6.001, -5.658], [-8.0, 1.996, -5.668], [-4.005, -10.002, -5.666], [-4.002, -6.005, -5.67], [-8.003, -1.996, -5.669], [-2.001, -6.004, -4.245], [-2.001, -2.001, -4.245], [-6.004, -10.006, -4.245], [-6.004, -2.001, -4.245], [-6.004, 2.001, -4.245], [-10.006, -6.004, -4.245], [-6.004, -6.004, -4.245], [-2.001, -4.002, -2.83], [-2.001, 0.0, -2.83], [-6.004, -8.005, -2.83], [-6.004, 0.0, -2.83], [-10.006, -8.005, -2.83], [-10.006, -4.002, -2.83], [-6.004, -4.002, -2.83], [-8.005, -4.002, -1.415], [-8.005, 0.0, -1.415], [0.0, 0.0, -1.415], [-4.002, -4.002, -1.415], [-4.002, 0.0, -1.415], [-8.005, -8.005, -1.415], [-4.002, -8.005, -1.415], [-8.005, -2.001, 0.0], [-8.005, 2.001, 0.0], [-4.002, -10.006, 0.0], [-4.002, -2.001, 0.0], [-4.002, 2.001, 0.0], [-8.005, -6.004, 0.0], [-4.002, -6.004, 0.0], [-6.004, -6.004, 1.415], [-6.004, -2.001, 1.415], [-6.004, 2.001, 1.415], [-2.001, -6.004, 1.415], [-2.001, -2.001, 1.415], [-6.004, -10.006, 1.415], [-10.006, -6.004, 1.415], [-6.004, -4.002, 2.83], [-6.004, 0.0, 2.83], [-10.006, -8.005, 2.83], [-2.001, -4.002, 2.83], [-2.001, 0.0, 2.83], [-6.004, -8.005, 2.83], [-10.006, -4.002, 2.83], [-4.002, -8.005, 4.245], [-4.002, -4.002, 4.245], [-4.002, 0.0, 4.245], [-8.005, -4.002, 4.245], [-8.005, 0.0, 4.245], [0.0, 0.0, 4.245], [-8.005, -8.005, 4.245], [-4.001, -6.006, 5.659], [-4.007, -2.004, 5.665], [-4.009, 2.004, 5.66], [-8.008, -2.006, 5.649], [-8.0, 2.004, 5.653], [-3.996, -10.003, 5.658], [-8.011, -6.008, 5.665], [-6.002, -9.998, 7.06], [-6.023, -1.996, 7.08], [-6.009, 2.006, 7.088], [-10.001, -2.014, 7.072], [-1.992, -2.003, 7.069], [-10.01, -6.015, 7.098], [-6.006, -5.992, 7.077], [-2.004, 0.014, 8.469], [-1.978, -4.019, 8.475], [-6.025, 0.005, 8.493], [-6.002, -8.002, 8.486], [-6.023, -3.996, 8.495], [-9.99, -4.009, 8.516], [-10.023, -8.013, 8.534], [-4.003, -3.913, 9.873], [-4.003, -7.985, 9.909], [-4.021, -0.045, 9.891], [-7.996, -0.005, 9.962], [-7.986, -7.972, 9.933], [-0.046, -0.034, 9.959], [-7.994, -4.017, 9.98], [-4.013, -5.954, 11.209], [-4.039, 1.999, 11.249], [-8.254, 1.967, 11.384], [-3.759, -1.985, 11.273], [-4.011, -10.009, 11.315], [-8.036, -6.019, 11.39], [-7.923, -2.007, 11.365], [-6.065, 2.194, 13.028], [-5.807, -1.942, 13.046], [-5.937, -6.002, 13.118], [-2.039, -6.016, 13.082], [-6.046, -10.221, 13.086], [-10.098, -6.359, 13.232], [-8.487, 1.559, 14.262], [-2.55, -3.921, 14.601], [-1.809, -0.257, 14.685], [-8.726, -8.194, 14.508], [-4.141, -10.001, 14.79], [-3.971, -6.469, 14.695], [-6.186, 0.083, 14.664], [-7.36, -2.55, 14.952], [-7.418, -5.556, 15.135], [-9.425, -3.94, 14.926], [-6.23, -8.084, 15.09], [-3.931, -1.629, 14.987], [-5.218, -4.104, 15.368], [-3.91, 1.328, 15.118], [-6.586, 2.59, 16.163], [-9.826, -6.437, 16.162], [-8.184, -0.506, 16.296], [-3.795, -8.188, 16.618], [-4.629, -11.511, 16.854], [-1.912, -2.293, 16.851], [-2.913, -5.293, 16.842], [-7.421, -5.676, 17.736], [-8.068, -8.534, 17.358], [-5.425, 0.242, 17.331], [-6.588, -2.502, 17.564], [-5.766, -7.683, 18.217], [-2.937, 1.198, 17.791], [-4.009, -1.723, 18.203], [-5.1, -4.555, 18.048], [-9.874, -4.846, 18.323], [-10.45, -7.907, 18.406], [-7.779, 1.617, 18.435], [-8.979, -1.674, 18.579], [-3.388, -6.866, 19.248], [-4.262, -9.806, 19.105], [-1.571, -0.662, 19.301], [-2.914, -3.821, 19.352], [-9.901, -6.475, 20.529], [-5.772, 2.524, 20.37], [-6.995, -0.375, 19.82], [-8.088, -3.806, 19.888], [-5.896, -5.842, 20.218], [-6.906, -9.204, 20.002], [-4.201, 0.142, 20.054], [-5.403, -2.8, 20.346], [-10.612, -4.025, 21.736], [-12.0, -8.064, 21.702], [-8.976, 1.251, 21.244], [-9.504, -1.49, 21.257], [-4.276, -6.222, 22.176], [-4.788, -9.616, 21.649], [-2.5, -0.605, 21.872], [-3.375, -3.524, 21.991], [-7.904, -5.588, 21.853], [-9.279, -7.966, 22.574], [-6.384, 0.629, 22.24], [-7.205, -2.423, 22.163]]}, "structure_relaxed_in_r2scan": {"lattice_angstrom": [[-8.005, 4.002, 0.0], [-4.002, -12.007, 0.0], [-4.464, -3.19, 39.47]], "species": ["Au", "Au", "Au", "Au", "Au", "Au", "Au", "Au", "Ga", "Au", "Au", "Au", "Ga", "Au", "Au", "Au", "Ga", "Au", "Ga", "Ga", "Ga", "Ga", "Au", "Ga", "Au", "Te", "Te", "Te", "Te", "Te", "Te", "Te", "Be", "Be", "Be", "Be", "Be", "Be", "Be", "Te", "Te", "Te", "Te", "Te", "Te", "Te", "Be", "Be", "Be", "Be", "Be", "Be", "Be", "Te", "Te", "Te", "Te", "Te", "Te", "Te", "Be", "Be", "Be", "Be", "Be", "Be", "Be", "Te", "Te", "Te", "Te", "Te", "Te", "Te", "Be", "Be", "Be", "Be", "Be", "Be", "Be", "Te", "Te", "Te", "Te", "Te", "Te", "Te", "Be", "Be", "Be", "Be", "Be", "Be", "Be", "Te", "Te", "Te", "Te", "Te", "Te", "Te", "Be", "Be", "Be", "Be", "Be", "Be", "Be", "Te", "Te", "Te", "Te", "Te", "Te", "Te", "Be", "Be", "Be", "Be", "Be", "Be", "Be", "Te", "Te", "Te", "Te", "Te", "Te", "Te", "Be", "Be", "Be", "Be", "Be", "Be", "Be", "Te", "Te", "Te", "Te", "Te", "Te", "Te", "Au", "Au", "Au", "Au", "Au", "Au", "Au", "Ga", "Ga", "Ga", "Ga", "Ga", "Ga", "Ga", "Ga", "Au", "Au", "Au", "Au", "Au", "Au", "Au", "Au", "Au", "Au", "Au", "Au", "Au", "Au", "Au", "Au", "Ga", "Ga", "Ga", "Ga", "Ga", "Ga", "Ga", "Ga", "Au", "Au", "Au", "Au", "Au", "Au", "Au", "Au", "Au", "Au", "Au", "Au", "Au", "Au", "Au", "Au", "Ga", "Ga", "Ga", "Ga", "Ga", "Ga", "Ga", "Ga"], "cartesian_positions_angstrom": [[-3.355, -7.146, -17.02], [-1.91, -4.49, -17.088], [-4.468, -10.237, -16.536], [-4.112, -0.962, -15.72], [-8.199, -9.912, -15.48], [-8.0, 2.448, -15.352], [-7.654, -7.037, -15.693], [-7.714, -1.692, -15.386], [-7.667, -4.43, -15.271], [-5.413, -3.318, -14.888], [-10.316, -5.11, -15.134], [-4.964, -6.089, -14.73], [-2.251, -2.692, -15.131], [-5.704, -8.747, -14.402], [-9.964, -7.896, -14.462], [-1.956, 0.43, -14.463], [-2.232, -6.075, -14.817], [-6.192, 0.419, -14.34], [-7.794, -7.979, -13.13], [-3.73, -8.062, -12.999], [-4.011, 0.035, -13.075], [-4.007, -12.039, -13.008], [-9.085, -3.788, -13.118], [-8.407, -0.071, -13.159], [-3.076, -4.152, -13.252], [-7.976, -5.916, -11.419], [-4.001, -2.08, -11.434], [-3.95, -5.986, -11.262], [-8.0, -9.973, -11.286], [-8.083, -2.013, -11.28], [-8.044, 1.955, -11.265], [-3.955, -10.063, -11.195], [-6.013, -5.978, -9.95], [-5.998, -2.04, -9.982], [-9.903, -6.061, -9.899], [-6.02, 1.989, -9.891], [-2.065, -1.981, -9.913], [-6.001, -10.009, -9.864], [-10.005, -2.006, -9.825], [-5.998, -7.985, -8.504], [-6.002, -0.036, -8.526], [-6.002, -4.0, -8.508], [-9.983, -4.039, -8.476], [-2.023, -3.982, -8.47], [-9.987, -8.032, -8.47], [-2.021, -0.004, -8.476], [-3.993, -8.015, -7.08], [-8.007, 0.0, -7.087], [-4.013, -4.001, -7.067], [-7.993, -4.006, -7.07], [-4.003, -12.012, -7.072], [-7.988, -8.015, -7.064], [-4.02, -0.009, -7.071], [-4.01, -2.004, -5.655], [-4.002, 1.993, -5.66], [-7.998, -6.008, -5.658], [-8.001, 1.996, -5.664], [-4.006, -10.011, -5.662], [-4.002, -6.009, -5.665], [-8.004, -2.0, -5.666], [-2.001, -6.004, -4.245], [-2.001, -2.001, -4.245], [-6.004, -10.006, -4.245], [-6.004, -2.001, -4.245], [-6.004, 2.001, -4.245], [-10.006, -6.004, -4.245], [-6.004, -6.004, -4.245], [-2.001, -4.002, -2.83], [-2.001, 0.0, -2.83], [-6.004, -8.005, -2.83], [-6.004, 0.0, -2.83], [-10.006, -8.005, -2.83], [-10.006, -4.002, -2.83], [-6.004, -4.002, -2.83], [-8.005, -4.002, -1.415], [-8.005, 0.0, -1.415], [0.0, 0.0, -1.415], [-4.002, -4.002, -1.415], [-4.002, 0.0, -1.415], [-8.005, -8.005, -1.415], [-4.002, -8.005, -1.415], [-8.005, -2.001, 0.0], [-8.005, 2.001, 0.0], [-4.002, -10.006, 0.0], [-4.002, -2.001, 0.0], [-4.002, 2.001, 0.0], [-8.005, -6.004, 0.0], [-4.002, -6.004, 0.0], [-6.004, -6.004, 1.415], [-6.004, -2.001, 1.415], [-6.004, 2.001, 1.415], [-2.001, -6.004, 1.415], [-2.001, -2.001, 1.415], [-6.004, -10.006, 1.415], [-10.006, -6.004, 1.415], [-6.004, -4.002, 2.83], [-6.004, 0.0, 2.83], [-10.006, -8.005, 2.83], [-2.001, -4.002, 2.83], [-2.001, 0.0, 2.83], [-6.004, -8.005, 2.83], [-10.006, -4.002, 2.83], [-4.002, -8.005, 4.245], [-4.002, -4.002, 4.245], [-4.002, 0.0, 4.245], [-8.005, -4.002, 4.245], [-8.005, 0.0, 4.245], [0.0, 0.0, 4.245], [-8.005, -8.005, 4.245], [-3.998, -6.006, 5.663], [-4.0, -2.003, 5.668], [-4.001, 2.005, 5.663], [-8.006, -2.006, 5.65], [-8.0, 2.007, 5.658], [-3.993, -10.002, 5.662], [-8.006, -6.008, 5.668], [-5.993, -10.001, 7.07], [-6.016, -2.005, 7.073], [-6.004, 2.01, 7.084], [-9.997, -2.013, 7.076], [-1.987, -2.005, 7.084], [-10.005, -6.009, 7.099], [-5.998, -5.998, 7.08], [-1.996, 0.018, 8.487], [-1.969, -4.024, 8.485], [-6.015, 0.003, 8.469], [-5.994, -8.006, 8.496], [-6.013, -4.004, 8.492], [-9.983, -4.006, 8.519], [-10.016, -8.005, 8.531], [-3.993, -3.912, 9.869], [-3.988, -7.994, 9.914], [-4.033, -0.044, 9.878], [-7.967, -0.015, 9.94], [-7.98, -7.972, 9.929], [-0.023, -0.03, 9.961], [-7.985, -4.016, 9.972], [-4.002, -5.957, 11.212], [-4.063, 2.001, 11.242], [-8.241, 1.958, 11.358], [-3.765, -1.976, 11.263], [-4.018, -10.012, 11.335], [-8.029, -6.019, 11.382], [-7.876, -2.007, 11.35], [-6.06, 2.216, 13.037], [-5.774, -2.013, 13.079], [-5.926, -6.01, 13.109], [-1.999, -5.914, 13.055], [-6.066, -10.247, 13.094], [-10.118, -6.391, 13.238], [-8.505, 1.613, 14.224], [-2.594, -3.842, 14.586], [-1.885, -0.281, 14.716], [-8.677, -8.157, 14.484], [-4.183, -9.991, 14.82], [-3.916, -6.431, 14.671], [-6.262, 0.05, 14.653], [-7.402, -2.592, 14.948], [-7.44, -5.53, 15.093], [-9.493, -3.958, 14.808], [-6.206, -8.08, 15.096], [-4.069, -1.565, 15.215], [-5.233, -4.097, 15.247], [-3.982, 1.329, 15.049], [-6.535, 2.632, 16.074], [-9.814, -6.406, 16.164], [-8.266, -0.526, 16.2], [-3.783, -8.155, 16.606], [-4.607, -11.52, 16.826], [-1.874, -2.319, 16.836], [-2.986, -5.251, 16.853], [-7.449, -5.755, 17.701], [-8.04, -8.563, 17.41], [-5.426, 0.329, 17.352], [-6.613, -2.317, 17.548], [-5.718, -7.658, 18.27], [-2.894, 1.181, 17.734], [-4.02, -1.77, 18.108], [-5.254, -4.451, 17.887], [-9.842, -4.848, 18.347], [-10.455, -7.913, 18.368], [-7.719, 1.609, 18.36], [-9.034, -1.57, 18.576], [-3.341, -6.9, 19.265], [-4.167, -9.813, 19.091], [-1.538, -0.701, 19.238], [-3.144, -3.966, 19.414], [-9.916, -6.578, 20.575], [-5.657, 2.565, 20.27], [-7.105, -0.321, 19.906], [-8.012, -3.737, 19.772], [-5.832, -5.712, 20.158], [-6.773, -9.3, 19.984], [-4.233, 0.109, 19.959], [-5.443, -2.656, 20.351], [-10.58, -4.154, 21.758], [-12.037, -8.226, 21.688], [-9.179, 1.184, 21.154], [-9.611, -1.54, 21.327], [-4.187, -6.23, 22.077], [-4.717, -9.747, 21.662], [-2.566, -0.672, 21.796], [-3.508, -3.47, 22.06], [-7.869, -5.557, 21.73], [-9.051, -7.988, 22.537], [-6.338, 0.76, 22.188], [-7.273, -2.362, 22.142]]}}], "notes_on_the_results": {"notes": ["in cells 1 and 2 the two interfaces together are rich in the semiconductor's anions, as the search could choose among a face's endings and add atoms; a real contact with fewer to draw on could have another barrier", "the search could add or remove atoms at the chemical potentials given, as if from a reservoir, and the interface energy includes what that gained; had the two crystals been their only source, with pure elements left over, the same cells would give 0.80 J/m², or less if those elements reacted in turn", "the learned potential has this contact's own cell up to 4% from r²SCAN's, so its choice of cells, and the strain energy that the interface energy rests on, are less sure"]}, "run_times": ["structure search with the learned potential PET-MAD, 2 runs (207 to 233 atoms): 773 to 811 s each on 16 vCPUs (Intel Xeon).", "r²SCAN relaxation in our DFT code, 2 runs (207 to 233 atoms): 196 to 262 s each on 60 vCPUs (AMD EPYC, Intel Xeon).", "r²SCAN single point in our DFT code (233 atoms): 2,000 s on 60 vCPUs (Intel Xeon).", "r²SCAN single point in our DFT code (207 atoms): 130 s on 60 vCPUs (AMD EPYC)."]}